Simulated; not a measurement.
{"formula": "MgPt5As", "space_group": "P4/mmm", "property": "thermal expansion", "method": {"name": "the quasi-harmonic approximation to first order (Grüneisen's relation), by finite displacements in r²SCAN", "program": "The DFT code for the forces and stresses, with our own scripts for the phonons and their sums", "known_error": "In our test of r²SCAN on 24 metals, mostly elements, the mean coefficient near 300 K was typically 10% from the measured one, and nine in ten were within 27%, while along an axis r²SCAN and PBEsol differed by up to 7 × 10⁻⁶/K in seven metals, and by 17 in a layered one."}, "notes": ["The phonons are frozen waves at 3 special wavevectors, in supercells of up to 28 atoms, with the crystal pulled and pushed by up to 0.8%.", "The modes and the stiffness are kept as at 0 K, so above 300 K a real crystal's coefficient usually rises further than these do.", "The full quasi-harmonic approximation, which lets the crystal soften as it swells, is no surer than the first order. Here the full approximation takes each frequency as a straight line in the strain. In our test on seven cubic crystals, a fifth to a third of its rise over the first-order value came from that simplification.", "In our test, a finer set of wavevectors typically moved the Grüneisen parameter of a group of modes by under 0.1, but by up to 0.4, and its mean frequency by up to 6%.", "The listed modes are at the volume of 0 K, and their Grüneisen parameters are for pressure from all sides. A single mode's is less sure than a group's, above all at a low frequency.", "In a metal the axes are much less sure than their mean.", "Left out are defects, melting and other changes of phase, and any anharmonicity beyond the modes' shift with strain.", "A mean coefficient is over the directions, and at one temperature unless a range is named. The bulk moduli are Reuss's bound. Those at 0 and 300 K are the static lattice's at those temperatures' volumes, so they have only the softening that comes from swelling. The modes are grouped by frequency, and their Grüneisen parameters are weighted by heat capacity. Those, the thermal pressures and any compliances are at the volume of 0 K with zero-point motion, and the mean coefficient is the thermal pressure over three times the modulus there.", "Wavevectors q are in the reciprocal axes of the conventional cell.", "The values leave out spin–orbit coupling."], "structure": {"cell": {"a": 3.948, "c": 7.126}, "sites": [["Mg", "1a", 0, 0, 0], ["Pt", "1c", 0.5, 0.5, 0], ["Pt", "4i", 0, 0.5, 0.2793], ["As", "1d", 0.5, 0.5, 0.5]], "relaxed_in": "r²SCAN", "starting_structure": "a calculated one from the Materials Project"}, "values": {"mean_linear_expansion_at_300_K_1e-6_per_K": 9.8, "expansion_by_axis_at_300_K_1e-6_per_K": {"a": 8.6, "b": 8.6, "c": 12.1}, "thermal_pressure_by_axis_at_300_K_MPa_per_K": {"a": 5.8, "b": 5.8, "c": 6.0}, "compliances_at_0_K_per_TPa": {"S11 + S12": 3.39, "S13": -1.83, "S33": 5.58}, "mean_linear_expansion_by_temperature_1e-6_per_K": {"100 K": 7.1, "200 K": 9.2, "300 K": 9.8, "400 K": 10.0, "500 K": 10.1, "700 K": 10.3, "1000 K": 10.4, "1300 K": 10.4}, "mean_linear_expansion_from_300_to_1000_K_1e-6_per_K": 10.2, "fully_quasi_harmonic_expansion_at_300_K_1e-6_per_K": 10.5, "mean_gruneisen_parameter_at_300_K": 2.33, "mean_frequency_by_third_of_the_modes_cm-1": {"lowest": 77, "middle": 127, "highest": 230}, "gruneisen_parameter_by_third_of_the_modes": {"lowest": 2.0, "middle": 2.6, "highest": 2.5}, "part_of_mean_expansion_by_third_of_the_modes_1e-6_per_K": {"lowest": 2.9, "middle": 3.6, "highest": 3.2}, "thermal_pressure_at_300_K_MPa_per_K": 5.8, "zero_point_swelling_percent_of_volume": 0.32, "volume_at_300_K_Å3_per_atom": 16.02, "density_at_300_K_g_per_cm3": 15.91, "static_bulk_modulus_GPa": 201, "bulk_modulus_at_0_K_GPa": 198, "bulk_modulus_at_300_K_GPa": 193, "heat_capacity_at_constant_pressure_at_300_K_J_per_K_mol_atoms": 24.5, "specific_heat_at_300_K_J_per_g_K": 0.16, "electrons_part_of_heat_capacity_J_per_K_mol_atoms": 0.3, "calculated_wavevectors": [{"at": "q = (1/4, 0, 1/2)", "percent_of_zone": 25.0, "modes_as_cm-1_and_gruneisen_parameter": [[51, 2.0], [57, 1.6], [65, 2.6], [74, 2.3], [93, 2.5], [95, 2.6], [95, 2.1], [96, 2.4], [109, 2.3], [120, 2.6], [122, 2.4], [140, 2.5], [151, 2.4], [156, 2.6], [159, 2.5], [196, 3.15], [211, 2.81], [226, 2.85], [262, 2.03], [267, 2.08], [268, 2.0]]}, {"at": "q = (1/4, 1/4, 1/2)", "percent_of_zone": 50.0, "modes_as_cm-1_and_gruneisen_parameter": [[55, 2.0], [60, 1.9], [62, 1.6], [66, 1.6], [87, 2.2], [90, 1.8], [109, 2.6], [109, 2.7], [110, 2.7], [119, 2.6], [120, 2.6], [132, 2.7], [141, 2.5], [153, 2.4], [162, 2.5], [202, 2.94], [216, 2.77], [232, 2.84], [264, 2.08], [265, 2.11], [270, 1.94]]}, {"at": "q = (1/2, 1/4, 1/2)", "percent_of_zone": 25.0, "modes_as_cm-1_and_gruneisen_parameter": [[74, 1.9], [75, 1.9], [75, 2.0], [81, 1.5], [87, 1.3], [89, 1.1], [94, 2.9], [104, 2.8], [116, 2.8], [119, 2.7], [120, 2.6], [130, 2.6], [138, 2.6], [138, 2.5], [175, 2.61], [209, 2.82], [213, 2.65], [235, 2.84], [263, 2.13], [266, 2.03], [272, 1.99]]}]}, "ground_state": {"method": "r²SCAN", "program": "dft", "energy_above_hull_meV_per_atom": 0, "magnetic_order": "none"}, "notes_on_the_results": {"notes": ["The wavevectors were chosen by the learned potentials PET-OMAD and PET-MAD, which give 10.7 and 11.4 × 10⁻⁶/K for the mean coefficient at 300 K, on structures that the potentials relaxed and DFT didn't. In our tests such a set typically missed a denser one's mean coefficient by 1%, and one time in ten by 4%, and an axis by three times as much.", "No mode at these wavevectors has a negative Grüneisen parameter.", "In DFT the crystal has no imaginary mode at the wavevectors that were calculated for these numbers, near the volume that zero-point motion gives it. The electrons are smeared by 0.25 eV, which can hide an instability that comes from states near the Fermi level. The crystal is stable throughout the zone in the learned potentials PET-OMAD, PET-MAD and PET-OMat, on structures that the potentials relaxed and DFT didn't.", "A separate calculation of its harmonic spectrum, by frozen waves, found no imaginary mode at its own wavevectors."]}, "run_times": {"this_property": ["The learned potential PET-OMAD, relaxation, and quasi-harmonic phonons in supercells (7-atom unit cell): 1.9 min on 4 vCPUs (AMD EPYC).", "The learned potential PET-MAD, relaxation, and quasi-harmonic phonons in supercells (7-atom unit cell): 3.1 min on 4 vCPUs (AMD EPYC).", "The learned potential PET-OMat, relaxation, and quasi-harmonic phonons in supercells (7-atom unit cell): 1.8 min on 4 vCPUs (AMD EPYC).", "r²SCAN single point, 12 runs (7 atoms, 810 k-points): 14 to 18 s each on 4 vCPUs (AMD EPYC), summing to 3.2 min.", "r²SCAN single point, 40 runs (28 atoms): from 42 s (72 k-points) to 71 s (80 k-points) on 16 vCPUs, summing to 36 min.", "Together these used 10 vCPU-hours."]}}